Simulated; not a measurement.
{"formula": "WO3", "space_group": "P2_1/c", "property": "orbital make-up of the electronic states", "method": {"name": "r²SCAN, with Löwdin's projections of the states", "program": "our DFT code", "known_error": "In our tests on 61 crystals, our DFT code and VASP agreed within 0.05 eV on a centre and 1 point on a share nine times in ten, but another choice of orbitals often changes a share by 10 to 60% of itself, and typically moves a centre by 0.1 eV, or by 0.3 for an early metal's d and 0.7 for a metal's p."}, "notes": ["Our DFT code projects the states on free atoms' orbitals, made orthogonal by Löwdin's method, and our own script averages over energy, so counts and shares are approximate.", "A shell's centre is the mean energy of the middle 80% of its filled states, over all its element's atoms, and its marks are the means around their 10% and 90% points. Its count includes its share of the bonds, so a formally empty shell has one too.", "What a shell has below the lowest energy that is counted, as in the 2s bands of N, O and F, is left out, so its count can be short.", "Energies are from the valence-band top, and states are counted down to −12 eV. A shell may have gaps between its marks, so its centre is a mean and needn't be a level. Weight in a distant band can pull a mark far out, and the centre too.", "The shares of the highest filled and the lowest empty state are means over any states that are degenerate with them. Those within 0.3 eV can differ, since a flatter band nearby can outweigh that state.", "The rest of the states lies in shells that aren't named, such as most elements' outer s, or in no orbital, as between the atoms. Most metals' empty p shells aren't projected on, so their neighbours' counts and shares take in part of that weight.", "These states are calculated without spin–orbit coupling, which would split W 5d.", "The remaining notes are on the crystal's structure and ground state.", "The gap in r²SCAN is typically 20 to 30% too narrow, by our tests."], "values": {"filled_shells": {"W 5d": {"electrons_per_atom": 3.0, "centre_eV": -4.31, "lower_mark_eV": -6.3, "upper_mark_eV": -2.4}, "O 2p": {"electrons_per_atom": 4.8, "centre_eV": -2.65, "lower_mark_eV": -5.6, "upper_mark_eV": -0.6}}, "shares_within_0.3_eV_of_the_valence_band_top_percent": {"O 2p": 99, "the rest": 1}, "shares_within_0.3_eV_of_the_conduction_band_bottom_percent": {"W 5d": 78, "O 2p": 20, "the rest": 2}, "shares_of_the_highest_filled_state_percent": {"O 2p": 99, "the rest": 1}, "shares_of_the_lowest_empty_state_percent": {"W 5d": 81, "O 2p": 19, "the rest": 1}}, "structure": {"cell": {"a": 5.285, "b": 5.193, "c": 7.741, "beta": 91.37}, "sites": [["W", "4e", 0.2458, 0.2351, 0.2139], ["O", "4e", 0.0394, 0.5371, 0.2827], ["O", "4e", 0.2482, 0.1848, 0.4941], ["O", "4e", 0.4688, 0.5314, 0.7173]], "relaxed_in": "r²SCAN", "starting_structure": "a calculated one from the Materials Project"}, "ground_state": {"method": "r²SCAN", "program": "our DFT code", "energy_above_hull_meV_per_atom": 0, "magnetic_order": "none"}, "run_times": {"this_property": ["Our DFT code, r²SCAN single point with density of states (16 atoms, 100 k-points, 847-point k-mesh for the density of states): 31 s on 16 vCPUs (AMD EPYC)."]}}